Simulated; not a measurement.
{"molecule": "SiMe(NH2)3", "what": "The cross section and rate for the ionisation of triamino(methyl)silane by electrons, with its polarisability, in the gas", "formula": "CH9N3Si", "ligands": {"Me": "methyl", "NH2": "amido"}, "about": "Each species is calculated as one molecule in vacuum, in its lowest form found. Molecules are chosen to fill series, and some have never been made.", "series": ["The ions of MMe(NH2)3, in the gas", "The ions of Si(NH2)3X, in the gas", "The ions of SiMeX3, in the gas", "The ions of SiMe₄₋ₙ(NH2)ₙ, in the gas", "The ions of SiMe(NH2)ₙ, in the gas"], "method": {"structure": "The lowest form found of the neutral, a singlet, from starts that the learned potential OrbMol-v2 proposed. It was relaxed in ωB97X-D3(BJ), in PySCF.", "cross_section": "The binary-encounter-Bethe (BEB) model of Kim and Rudd (Phys. Rev. A 50, 3954), a formula with no fitted constant, on the binding and kinetic energies of Hartree–Fock orbitals from PySCF 2.15.1. Those are in def2-TZVP. The level with the largest share (100%) of the orbital that ωB97X-D3(BJ)'s ion lacks is moved to ωB97M-V's vertical ionisation energy, as is any that lies above that, and the others keep Hartree–Fock's energies, which are often too deep. The rates depend strongly on those levels, so they're rougher than the peak. It's the total over all the ions that a collision gives, but leaves out excitation followed by autoionisation. Orbitals of like energies are listed together. Atoms beyond Ne have that basis uncontracted, and SBKJC core potentials, after Huo and Kim (Chem. Phys. Lett. 319, 576). Ionisation from those cores is left out.", "on_G₀W₀'s_levels": "The same sum, on ωB97X-D3(BJ)'s orbitals in that basis, with their binding energies from PySCF's G₀W₀ (density-fitted, by analytic continuation), and with no level moved. Each estimates a band of the photoelectron spectrum, without spin–orbit coupling, though beyond about 20 eV a real band often breaks up into satellites. Levels that DFT puts deeper than 40 eV only keep DFT's energies, and are marked so. A level's make-up is Löwdin's, in the free atoms' orbitals.", "dipole_and_polarisability": "ωB97M-V without its VV10 term, in PySCF, with all electrons in x2c-TZVPPall and diffuse functions. The polarisability is the electronic part alone, from the dipole in small static fields."}, "checks_against_measurements": ["On 13 measured peak cross sections of main-group molecules (etchants, CO2 and halides of Si, Ga, Ge and Sn), BEB on Hartree–Fock's levels is off by a mean of 1.54 Å² (20.6%), and it misses the limits that were set beforehand (20% in values, 50% in their differences, and 85% of those with the right sign). Its mean signed error is -9.8%, and its largest is 3.71 Å². Its differences between related molecules are 38% off, and 10 of the 11 that are clearly not zero have the right sign. On those 13, BEB on G₀W₀'s levels is off by 22.7%, and misses the limits too. On 7 more (alcohols, oxides of nitrogen and C2H2), which are too few to judge, the two are off by 12.5% and 20.6%, or 16.1% and 19.5% with a rough value for SiMe4.", "The rates, and the cross sections away from the peak, aren't checked.", "On 240 measured photoelectron bands up to 20 eV, of 50 small closed-shell molecules with no metal (matched in order), G₀W₀ is off by a mean of 0.24 eV (1.6%) and at most 1.0 eV, which passes the limit of 3% that was set beforehand. On 58 measured first bands of closed shells, many with heavy atoms, G₀W₀ is off by a mean of 0.15 eV (1.3%) and at most 0.5 eV, which passes the limit of 3% that was set beforehand. Radicals' aren't checked.", "On 16 measured polarisabilities (of hydrides, halides, three metallocenes and OsO4), ωB97M-V is off by a mean of 0.31 Å³ (3.6%), which passes the limit of 6% that was set beforehand, as do its trends. It had no case like this one, so this counts as unchecked."], "vertical_ionisation_energy_eV": {"ωB97M-V": 9.14, "PBE0-D3(BJ)": 8.76, "r²SCAN-D4": 8.48, "B2GP-PLYP-D3(BJ)": 9.04, "CCSD(T)": 9.21}, "Hartree–Fock_orbitals_[binding_eV,kinetic_eV,electrons]": [[10.2, 42.8, 2, "moved to the ionisation energy"], [10.6, 39.8, 2], [11.6, 38.9, 2], [12.6, 30.7, 2], [14.3, 29.5, 2], [14.4, 32.5, 2], [15.1, 32.5, 2], [15.5, 36.1, 2], [17.1, 34.7, 2], [17.6, 33.5, 4], [18.8, 29.3, 2], [25.1, 32.2, 2], [30.0, 49.9, 4], [31.1, 44.5, 2], [304.4, 435.9, 2], [422.1, 601.8, 6]], "BEB_cross_section_Å²": {"10 eV": 0.116, "12 eV": 0.58, "15 eV": 1.77, "20 eV": 4.58, "30 eV": 8.9, "50 eV": 12.6, "70 eV": 13.5, "100 eV": 13.2, "200 eV": 10.5, "500 eV": 6.21, "1000 eV": 3.76}, "its_peak": {"eV": 76, "Å²": 13.5}, "BEB_rate_coefficient_for_Maxwellian_electrons_m³_per_s": {"kT = 2 eV": {"value": 3.2e-16, "with_the_methods'_highest_and_lowest_ionisation_energies": [3.2e-16, 4.2e-16]}, "kT = 3 eV": {"value": 2.6e-15, "with_the_methods'_highest_and_lowest_ionisation_energies": [2.5e-15, 3e-15]}, "kT = 5 eV": {"value": 1.7e-14, "with_the_methods'_highest_and_lowest_ionisation_energies": [1.7e-14, 1.8e-14]}, "kT = 10 eV": {"value": 9e-14, "with_the_methods'_highest_and_lowest_ionisation_energies": [8.9e-14, 9.3e-14]}}, "on_G₀W₀'s_levels": {"G₀W₀_levels_[binding_eV,kinetic_eV,electrons,make-up]": [[9.3, 43.9, 2, "98% N 2p"], [9.7, 41.1, 2, "83% N 2p"], [10.5, 39.8, 2, "85% N 2p"], [11.8, 31.0, 2, "44% C 2p, 25% N 2p"], [13.5, 31.8, 2, "41% C 2p, 31% H 1s"], [13.5, 36.3, 2, "45% N 2p, 24% C 2p"], [14.2, 29.9, 2, "34% C 2p, 30% N 2p"], [14.5, 35.5, 2, "53% N 2p, 21% H 1s"], [16.2, 35.3, 2, "63% N 2p, 30% H 1s"], [16.6, 34.0, 4, "64% N 2p, 29% H 1s"], [17.4, 29.3, 2, "60% N 2p"], [22.2, 33.0, 2, "50% C 2s, 36% H 1s"], [26.1, 50.7, 4, "62% N 2s, 26% H 1s"], [26.9, 44.5, 2, "58% N 2s, 25% H 1s"], [278.5, 435.5, 2, "99% C 1s", "DFT's"], [390.9, 601.4, 6, "100% N 1s", "DFT's"]], "BEB_cross_section_Å²": {"10 eV": 0.125, "12 eV": 0.81, "15 eV": 2.35, "20 eV": 5.61, "30 eV": 10.3, "50 eV": 14.2, "70 eV": 15.0, "100 eV": 14.6, "200 eV": 11.5, "500 eV": 6.75, "1000 eV": 4.08}, "its_peak": {"eV": 74, "Å²": 15.0}, "BEB_rate_coefficient_for_Maxwellian_electrons_m³_per_s": {"kT = 2 eV": 4.2e-16, "kT = 3 eV": 3.3e-15, "kT = 5 eV": 2.1e-14, "kT = 10 eV": 1.1e-13}, "agreement": "Its first level, at 9.31 eV, is 2% above ωB97M-V's vertical ionisation energy. Its peak is 11% above that on Hartree–Fock's levels, and its rate at kT = 3 eV is 27% above theirs."}, "in_ωB97M-V": {"dipole_moment_D": 0.75, "mean_polarisability_Å³": 9.71}, "atoms_in_ωB97X-D3(BJ)_Å": "Si 0.000 0.000 0.000; C -1.463 -1.079 0.430; H -2.404 -0.616 0.096; H -1.376 -2.067 -0.048; H -1.538 -1.241 1.519; N 1.393 -0.905 0.467; H 2.317 -0.530 0.315; H 1.367 -1.490 1.287; N 0.301 0.379 -1.648; H 0.683 -0.317 -2.268; H -0.284 1.042 -2.132; N -0.336 1.536 0.711; H 0.313 2.300 0.600; H -0.816 1.591 1.596", "run_times": ["ωB97X-D3(BJ) relaxations of a neutral species, with its vibrations, and its single points in four functionals and with spin–orbit coupling, and its ions at that structure, its Hartree–Fock orbitals and its dipole in small fields, in PySCF (14 atoms): 436 s on 4 vCPUs (AMD EPYC).", "ωB97X-D3(BJ) single points of a neutral and its cation, with the neutral's Hartree–Fock orbitals and G0W0 levels, in PySCF (14 atoms): 55 s on 4 vCPUs (Intel Xeon)."]}